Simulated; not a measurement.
{"formula": "K2Hf2S5", "space_group": "C2/c", "property": "orbital make-up of the electronic states", "method": {"name": "r²SCAN+rVV10, with Löwdin's projections of the states", "program": "our DFT code", "known_error": "In our tests on 61 crystals, our DFT code and VASP agreed within 0.05 eV on a centre and 1 point on a share nine times in ten, but another choice of orbitals often changes a share by 10 to 60% of itself, and typically moves a centre by 0.1 eV, or by 0.3 for an early metal's d and 0.7 for a metal's p."}, "notes": ["Our DFT code projects the states on free atoms' orbitals, made orthogonal by Löwdin's method, and our own script averages over energy, so counts and shares are approximate.", "A shell's centre is the mean energy of the middle 80% of its filled states, over all its element's atoms, and its marks are the means around their 10% and 90% points. Its count includes its share of the bonds, so a formally empty shell has one too.", "Energies are from the valence-band top, and states are counted down to −17 eV. A shell may have gaps between its marks, so its centre is a mean and needn't be a level. Weight in a distant band can pull a mark far out, and the centre too.", "The shares of the highest filled and the lowest empty state are means over any states that are degenerate with them. Those within 0.3 eV can differ, since a flatter band nearby can outweigh that state.", "The rest of the states lies in shells that aren't named, such as most elements' outer s, or in no orbital, as between the atoms. Most metals' empty p shells aren't projected on, so their neighbours' counts and shares take in part of that weight.", "These states are calculated without spin–orbit coupling, which would split Hf 5d.", "The remaining notes are on the crystal's structure and ground state.", "The gap in r²SCAN+rVV10 is typically 20 to 30% too narrow, by our tests."], "values": {"filled_shells": {"K 3p": {"electrons_per_atom": 6.0, "centre_eV": -12.65, "lower_mark_eV": -12.8, "upper_mark_eV": -12.2}, "Hf 5d": {"electrons_per_atom": 2.6, "centre_eV": null, "lower_mark_eV": null, "upper_mark_eV": -1.1}, "S 3p": {"electrons_per_atom": 4.8, "centre_eV": -1.72, "lower_mark_eV": -3.2, "upper_mark_eV": -0.4}}, "shares_within_0.3_eV_of_the_valence_band_top_percent": {"S 3p": 93, "Hf 5d": 3, "the rest": 4}, "shares_within_0.3_eV_of_the_conduction_band_bottom_percent": {"Hf 5d": 77, "S 3p": 12, "the rest": 11}, "shares_of_the_highest_filled_state_percent": {"S 3p": 92, "Hf 5d": 5, "the rest": 3}, "shares_of_the_lowest_empty_state_percent": {"Hf 5d": 83, "S 3p": 8, "the rest": 9}}, "structure": {"cell": {"a": 10.89, "b": 7.382, "c": 12.106, "beta": 107.18}, "sites": [["K", "8f", 0.2078, 0.1597, 0.3111], ["Hf", "8f", 0.0919, 0.3366, 0.9414], ["S", "4e", 0, 0.8155, 0.25], ["S", "8f", 0.0253, 0.3753, 0.1172], ["S", "8f", 0.1992, 0.0422, 0.0394]], "relaxed_in": "r²SCAN+rVV10", "starting_structure": "a calculated one from the Open Quantum Materials Database"}, "ground_state": {"method": "r²SCAN+rVV10", "program": "our DFT code", "energy_above_hull_meV_per_atom": 50, "magnetic_order": "none"}, "notes_on_the_results": {"notes": ["Part of Hf 5d lies far down, among the s bands, which pull its lower mark down to −10.4 eV, and can pull its centre too, which comes out at −2.98 eV, so neither is given as a value.", "The highest energy at which K 3p holds most of the states is −12.55 eV, and the next band begins 0.05 eV above that."]}, "run_times": {"this_property": ["Our DFT code, r²SCAN+rVV10 single point with density of states (18 atoms, 48 k-points, 405-point k-mesh for the density of states): 88 s on 16 vCPUs (Intel Xeon)."]}}